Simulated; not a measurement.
{"formula": "FrVI3", "space_group": "P6_3/mmc", "property": "refractive index and optical absorption", "method": {"name": "r²SCAN+U+rVV10 by independent particles, moved to HSE06's gap, without excitons, local fields, phonons or spin–orbit coupling", "program": "dft", "known_error": "We have no test on magnets, and in our tests on 54 other crystals with direct gaps over 1.2 eV, it missed the refractive index measured below the gap by 3% on average."}, "notes": ["In a magnet one shift for all transitions is crude, and those within an ion's own shell, which colour many such crystals, are missing. If p, d or f levels of I form a band edge, spin–orbit coupling mixes them, which can brighten a weak or forbidden transition, though not one that parity forbids, and can shrink the spread between polarisations.", "The onsets share the error of HSE06's gap. In our tests on 44 magnetic insulators of 3d metals, HSE06 missed the measured gap, mostly an edge of absorption, by 0.7 eV on average, and was usually too wide.", "The remaining notes are on the crystal's structure and ground state.", "Nearly all the compounds of Fr from which the hull is built are copies of like elements' compounds, so a missing competing phase is likelier than usual.", "In our tests on five chlorides and bromides, the gap in r²SCAN with a U was up to 1.5 eV too narrow.", "r²SCAN+U+rVV10 can choose the wrong magnetic order, or give one to a crystal that really has none."], "caution": "Some of these results are doubtful; see the notes after them.", "structure": {"cell": {"a": 8.167, "c": 6.787}, "sites": [["Fr", "2c", "1/3", "2/3", 0.25], ["V", "2a", 0, 0, 0], ["I", "6h", 0.8369, 0.6738, 0.25]], "relaxed_in": "r²SCAN+U+rVV10 (U = 1 eV on V)", "starting_structure": "a guess, made by putting other elements into another crystal's structure, with its cell estimated from like compounds, by learned potentials and a fit to DFT's volumes"}, "values": {"refractive_index_at_long_wavelengths": 1.99, "electronic_permittivity": 3.95, "refractive_index_at_589_nm": 2.04, "refractive_index_at_589_nm_by_polarisation": {"across c": 2.03, "along c": 2.06}, "birefringence_at_long_wavelengths": 0.027, "birefringence_at_589_nm": 0.032, "abbe_number": 24, "onset_of_direct_absorption_at_1_per_μm_eV": 3.89, "onset_above_band_gap_eV": 0.2, "onset_of_direct_absorption_at_10_per_μm_eV": 4.74, "direct_absorption_at_589_nm_per_μm": 0, "efficiency_of_an_ideal_solar_cell_0.5_μm_thick_by_direct_absorption_percent": 0.1}, "ground_state": {"method": "r²SCAN+U+rVV10", "program": "dft", "energy_above_hull_meV_per_atom": 0, "magnetic_order": "antiferromagnetic"}, "notes_on_the_results": {"notes": ["Every transition is moved up by 0.94 eV, which makes the least direct gap 3.79 eV, as in HSE06. The band gap in HSE06 is 3.69 eV, and without phonons nothing is absorbed between the two.", "The transition across r²SCAN+U+rVV10's least direct gap is forbidden or nearly so: its Kane energy 2|p|²/m is under 0.01 eV. The first transition at that point whose mean Kane energy is 1 eV or more lies 0.95 eV higher.", "Some polarisation reaches 1 per μm at 3.85 eV, and at 3.95 eV all of them do, a spread of 0.10 eV. By axis, it is first reached at 3.86 eV across c and 3.95 eV along c.", "Up to 11 eV, the mean ε₂, smoothed by 0.1 eV, has peaks of 0.36 at 4.1 eV, 2.1 at 5.0 eV, 5.4 at 6.7 eV and 6.4 at 8.0 eV.", "The order of its spins splits polarisations that the given structure makes alike, so the spread of the onsets is unsure, and the birefringence may owe something to that order."]}, "run_times": {"this_property": ["HSE06 single point with band energies (20 atoms, 6 k-points, bands at 3 k-points, spin-polarised): 88 s on 32 vCPUs (Intel Xeon).", "r²SCAN+U+rVV10 single point with independent-particle optics, 2 runs (20 atoms, 48 k-points, spin-polarised): 3.0 min (1 k-point for the optics, 71 empty bands) and 23 min (151 empty bands, k·p interpolation between the k-points) on 16 vCPUs.", "Together these used 7.8 vCPU-hours."]}}